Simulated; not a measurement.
{"molecule": "MoCl(OEt)", "what": "How chloro(ethoxo)molybdenum ionises, takes up an electron and breaks into ions, in the gas", "formula": "C2H5ClMoO", "ligands": {"OEt": "ethoxo"}, "about": "Each species is calculated as one molecule in vacuum, in its lowest form found. Molecules are chosen to fill series, and some have never been made.", "series": ["The ions of MCl(OEt), in the gas", "The ions of MoClX, in the gas", "The ions of MoOₙCl(OEt), in the gas", "The ions of MoClₙ(OEt), in the gas", "Ions by the loss of Cl from MCl(OEt), in the gas", "Ions by the loss of Cl from MoClX, in the gas", "Ions by the loss of Cl from MoOₙCl(OEt), in the gas", "Ions by the loss of Cl from MoClₙ(OEt), in the gas", "Ions by the loss of OEt from MCl(OEt), in the gas", "Ions by the loss of X from MoClX, in the gas", "Ions by the loss of OEt from MoOₙCl(OEt), in the gas", "Ions by the loss of OEt from MoClₙ(OEt), in the gas"], "method": {"program": "PySCF 2.15.1, with density fitting. Our own code converges most of its orbitals, by direct minimisation, moves the atoms, and does some of its sums in a faster order.", "structures": "Relaxed in ωB97X-D3(BJ) and def2-TZVP (def2-SVP on C and H past 12 atoms), with core potentials beyond Kr, and with diffuse s and p functions for an anion. Differences of its forces gave the harmonic vibrations. Hirshfeld's charges and spins rest on spherical, spin-restricted Hartree–Fock atoms in their ground configurations, with fractional fillings.", "search": "A neutral's shapes, conformers and spins were searched with the learned potential OrbMol-v2, and then with DFT. Each ion was relaxed in its likely spins, first in def2-SVP, from the neutral's structure, from forms that the potential proposed and, with up to 8 atoms, from stretched and bent ones. It's the lowest form that any start reached, even if its bonds changed. Other isomers weren't searched for, and may lie lower.", "energies": "Differences of single points on those structures, with all electrons and scalar relativity (X2C), in x2c-TZVPPall with diffuse s, p and d functions (on H, x2c-TZVPall with a diffuse s). Each electronic state is the lowest found in ωB97X-D3(BJ), and the other methods start from it. Open shells are unrestricted, and so is a singlet where that was found to lower it. The main method is ωB97M-V, whose VV10 term is added after convergence, and B2GP-PLYP is a double hybrid. Each species has the spin that is lowest in ωB97M-V, unless all three other functionals put another lower. PBE0, and r²SCAN more so, tend to spread a hole or an extra electron too widely, which makes such ions too stable. An anion counts only if it holds its electron, in ωB97M-V and at its own structure, since the energy of one that doesn't depends on the basis.", "CCSD(T)": "On BHandHLYP's determinant of the same state, in x2c-QZVPPall with diffuse s to f functions (on H, x2c-TZVPPall with diffuse s and p). The empty orbitals are cut to the natural ones with fillings over about 10⁻⁴, and MP2 adds the rest. The valence is correlated, with the outer core of groups 1 to 12 and the filled d shell of groups 13 and 14. It isn't extrapolated to a complete basis.", "shared_terms": "Every method's value includes the same spin–orbit shift, from two-component X2C with Boettger's screening, in a split-valence basis, with 30% exact and 70% non-collinear Slater exchange, whose spin part is scaled where a transition metal's spin would otherwise change. In tests that scaling itself lowered a state by up to 0.14 eV (2% of an ionisation energy), and which states had it isn't recorded. The shift can also miss much of a degenerate level's lowering, which matters most in small radicals of heavy metals. Adiabatic values and thresholds are for 0 K, with the same unscaled zero-point energies. Vertical ones have none. An affinity is positive where the anion lies below the neutral.", "neutrals_whose_search_was_refined_in_PBE0-D3(BJ)_in_dft": ["MoCl", "OEt"]}, "checks_against_measurements": ["On 24 measured vertical ionisation energies of transition metals' compounds (d⁰ and d¹⁰ halides and oxides, metallocenes and two carbonyls), ωB97M-V is off by a mean of 0.22 eV (2.3%), which passes the limit of 5% that was set beforehand, as do its trends. It had no case like this one, so this counts as unchecked.", "On 23 measured adiabatic ionisation energies of transition metals' compounds (small oxides, carbonyls, Cp compounds and three monofluorides), ωB97M-V is off by a mean of 0.22 eV (2.9%), which passes the limit of 5% that was set beforehand, as do its trends. It had no case like this one, so this counts as unchecked.", "On 36 measured adiabatic electron affinities of transition metals' compounds (mostly oxides and carbonyls, with only two halides), ωB97M-V is off by a mean of 0.20 eV (9.8%), which passes the limit of 12% that was set beforehand, as do its trends. It had no case like this one, so this counts as unchecked.", "On 14 measured vertical detachment energies (two thirds of them of metal halides' closed-shell anions), ωB97M-V is off by a mean of 0.13 eV (2.7%), but that is too few to judge. It gave no value for 1 more. Its mean signed error is -2.0%, and its largest is 0.22 eV. Its differences between related molecules are 17% off, and 5 of the 5 that are clearly not zero have the right sign. The other methods' mean errors are PBE0-D3(BJ) 11.1% on 14, r²SCAN-D4 15.0% on 14, B2GP-PLYP-D3(BJ) 5.4% on 14, CCSD(T) 1.2% on 14.", "On 16 measured thresholds of dissociative ionisation (of halomethanes, three hydrides and three carbonyls), ωB97M-V is off by a mean of 0.25 eV (2.1%), which passes the limit of 3% that was set beforehand, as do its trends. It had no case like this one, so this counts as unchecked.", "Vertical affinities and the other thresholds have no check of their own."], "check_of_the_search": "120 of these molecules, of up to 25 atoms, were drawn at random and calculated again from other starts, with twice the search. Of 63 main-group ones, 59 kept their ionisation energies and adiabatic affinity within 0.05 eV (about 0.5% of an ionisation energy), and in 1 a value changed by over 0.2 eV or only one search found the ion. Of 57 with a transition metal, 54 kept their ionisation energies and adiabatic affinity within 0.05 eV (about 0.5% of an ionisation energy), and in none a value changed by over 0.2 eV or only one search found the ion.", "check_in_a_second_code": "Psi4 1.11 repeated ωB97M-V's single points for 56 small molecules drawn at random, from its own first guess and with no search for the electronic state. Of 99 adiabatic ionisation energies and affinities, 88 agree within 0.02 eV (about 0.2% of an ionisation energy, or 1% of an affinity), and 9 differ by over 0.1 eV. In 8 of those Psi4's total energies are the higher, as they would be if it stopped in a higher state. The median difference is 0.3 meV. ", "doubts": ["Some of these results are doubtful; see the notes after them."], "ionisation": {"vertical_ionisation_energy": {"eV": {"ωB97M-V": 7.78, "PBE0-D3(BJ)": 7.76, "r²SCAN-D4": 7.66, "B2GP-PLYP-D3(BJ)": 7.69, "CCSD(T)": 7.77}, "agreement": "They agree on its sign, and span 0.12 eV (2% of ωB97M-V's).", "of_which_eV": {"spin–orbit": 0.0}}, "adiabatic_ionisation_energy": {"eV": {"ωB97M-V": 7.34, "PBE0-D3(BJ)": 7.3, "r²SCAN-D4": 7.19, "B2GP-PLYP-D3(BJ)": 7.17, "CCSD(T)": 7.25}, "agreement": "They agree on its sign, and span 0.17 eV (2% of ωB97M-V's).", "of_which_eV": {"zero-point": 0.02, "spin–orbit": 0.0}}, "the_ion's_relaxation_from_the_neutral's_structure_in_ωB97M-V_eV": -0.47, "the_orbital_that_is_emptied_in_ωB97M-V": {"percent_on": {"Mo 4d": 52, "Mo 5s": 22, "O 2p": 14, "Cl 3p": 6, "beyond the free atoms' filled and partly filled shells": 5}, "rms_radius_Å": 1.6, "without_that_electron_it_is_a": "quartet"}}, "attachment": {"vertical_electron_affinity": {"eV": {"ωB97M-V": 0.91, "PBE0-D3(BJ)": 0.66, "r²SCAN-D4": 0.58, "B2GP-PLYP-D3(BJ)": 0.72, "CCSD(T)": 0.89}, "agreement": "They agree on its sign, and span 0.33 eV (36% of ωB97M-V's).", "of_which_eV": {"spin–orbit": 0.01}}, "adiabatic_electron_affinity": {"eV": {"ωB97M-V": 1.41, "PBE0-D3(BJ)": 1.45, "r²SCAN-D4": 1.41, "B2GP-PLYP-D3(BJ)": 1.4, "CCSD(T)": 1.5}, "agreement": "They agree on its sign, and span 0.10 eV (7% of ωB97M-V's).", "of_which_eV": {"zero-point": 0.05, "spin–orbit": 0.0}}, "anion's_vertical_detachment_energy": {"eV": {"ωB97M-V": 1.97, "PBE0-D3(BJ)": 2.03, "r²SCAN-D4": 1.94, "B2GP-PLYP-D3(BJ)": 1.96, "CCSD(T)": 2.01}, "agreement": "They agree on its sign, and span 0.09 eV (5% of ωB97M-V's).", "of_which_eV": {"spin–orbit": 0.0}}, "the_ion's_relaxation_from_the_neutral's_structure_in_ωB97M-V_eV": -0.46, "the_extra_electron's_orbital_in_the_relaxed_anion_in_ωB97M-V": {"percent_on": {"Mo 4d": 73, "O 2p": 14, "Cl 3p": 8}, "rms_radius_Å": 1.6, "without_that_electron_it_is_a": "quintet"}}, "breaking": {"a_threshold_is": "The least energy that an electron has to bring, for two parts at rest in their lowest forms. An ion can appear later than that, since no barrier or rate of breaking is calculated, and attachment happens only at the molecule's resonances, which aren't calculated either. A negative threshold means that the step gives out energy. To break a bond into neutrals or an ion pair, an electron usually has to excite the molecule first, which can take several eV more than the energy given. Only the breaks that are listed were calculated, and another, such as one within a ligand or the loss of H2 or HX, may need less.", "breaks": [{"parts": [{"species": "Mo(OEt)", "name": "ethoxomolybdenum", "spins": {"Mo(OEt)": "sextet", "Mo(OEt)⁺": "quintet", "Mo(OEt)⁻": "quintet"}, "in_ωB97M-V_eV": {"adiabatic ionisation energy": 7.01, "adiabatic electron affinity": 0.76}}, {"species": "Cl", "name": "chlorine atom", "spins": {"Cl": "doublet", "Cl⁺": "triplet", "Cl⁻": "singlet"}, "in_ωB97M-V_eV": {"adiabatic ionisation energy": 12.99, "adiabatic electron affinity": 3.59}}], "thresholds": [{"bond dissociation energy at 0 K": "MoCl(OEt) → Mo(OEt) + Cl", "eV": {"ωB97M-V": 4.37, "PBE0-D3(BJ)": 4.3, "r²SCAN-D4": 4.32, "B2GP-PLYP-D3(BJ)": 4.38, "CCSD(T)": 4.34}, "agreement": "They agree on its sign, and span 0.08 eV (2% of ωB97M-V's).", "of_which_eV": {"zero-point": -0.04, "spin–orbit": -0.04}}, {"dissociative ionisation": "e⁻ + MoCl(OEt) → Mo(OEt)⁺ + Cl + 2 e⁻", "eV": {"ωB97M-V": 11.37, "PBE0-D3(BJ)": 11.35, "r²SCAN-D4": 11.37, "B2GP-PLYP-D3(BJ)": 11.3, "CCSD(T)": 11.33}, "agreement": "They agree on its sign, and span 0.07 eV (1% of ωB97M-V's).", "of_which_eV": {"zero-point": -0.04, "spin–orbit": -0.04}, "dissociation_energy_of_MoCl(OEt)⁺_into_these_in_ωB97M-V_eV": 4.04}, {"dissociative ionisation": "e⁻ + MoCl(OEt) → Mo(OEt) + Cl⁺ + 2 e⁻", "eV": {"ωB97M-V": 17.35, "PBE0-D3(BJ)": 17.27, "r²SCAN-D4": 17.35, "B2GP-PLYP-D3(BJ)": 17.27, "CCSD(T)": 17.24}, "agreement": "They agree on its sign, and span 0.11 eV (1% of ωB97M-V's).", "of_which_eV": {"zero-point": -0.04, "spin–orbit": -0.01}, "dissociation_energy_of_MoCl(OEt)⁺_into_these_in_ωB97M-V_eV": 10.01}, {"dissociative attachment": "e⁻ + MoCl(OEt) → Mo(OEt)⁻ + Cl", "eV": {"ωB97M-V": 3.61, "PBE0-D3(BJ)": 3.8, "r²SCAN-D4": 3.84, "B2GP-PLYP-D3(BJ)": 3.76, "CCSD(T)": 3.53}, "agreement": "They agree on its sign, and span 0.31 eV (9% of ωB97M-V's).", "of_which_eV": {"zero-point": -0.06, "spin–orbit": -0.05}, "dissociation_energy_of_MoCl(OEt)⁻_into_these_in_ωB97M-V_eV": 5.02}, {"dissociative attachment": "e⁻ + MoCl(OEt) → Mo(OEt) + Cl⁻", "eV": {"ωB97M-V": 0.78, "PBE0-D3(BJ)": 0.78, "r²SCAN-D4": 0.75, "B2GP-PLYP-D3(BJ)": 0.88, "CCSD(T)": 0.82}, "agreement": "They agree on its sign, and span 0.13 eV (17% of ωB97M-V's).", "of_which_eV": {"zero-point": -0.04, "spin–orbit": 0.0}, "dissociation_energy_of_MoCl(OEt)⁻_into_these_in_ωB97M-V_eV": 2.19}, {"ion pair": "e⁻ + MoCl(OEt) → Mo(OEt)⁺ + Cl⁻ + e⁻", "eV": {"ωB97M-V": 7.79, "PBE0-D3(BJ)": 7.83, "r²SCAN-D4": 7.8, "B2GP-PLYP-D3(BJ)": 7.8, "CCSD(T)": 7.81}, "agreement": "They agree on its sign, and span 0.04 eV (1% of ωB97M-V's).", "of_which_eV": {"zero-point": -0.04, "spin–orbit": 0.0}}]}, {"parts": [{"species": "MoCl", "name": "molybdenum monochloride", "spins": {"MoCl": "sextet", "MoCl⁺": "quintet", "MoCl⁻": "septet"}, "in_ωB97M-V_eV": {"adiabatic ionisation energy": 7.99, "adiabatic electron affinity": 1.12}}, {"species": "OEt", "name": "ethoxyl radical", "spins": {"OEt": "doublet", "OEt⁺": "singlet", "OEt⁻": "singlet"}, "in_ωB97M-V_eV": {"adiabatic ionisation energy, to OEt⁺ (rearranged)": 6.28, "adiabatic electron affinity": 1.55}, "notes": ["OEt⁺ has 1 stretched or broken C–H bond (1.89 Å) and 1 new O–H contact at a bonding distance (0.98 Å).", "In the search's def2-SVP, the lowest form with the neutral's bonds is a triplet 3.9 eV higher, which may not be a minimum."]}], "thresholds": [{"bond dissociation energy at 0 K": "MoCl(OEt) → MoCl + OEt", "eV": {"ωB97M-V": 3.51, "PBE0-D3(BJ)": 3.41, "r²SCAN-D4": 3.46, "B2GP-PLYP-D3(BJ)": 3.69, "CCSD(T)": 3.69}, "agreement": "They agree on its sign, and span 0.28 eV (8% of ωB97M-V's).", "of_which_eV": {"zero-point": -0.16, "spin–orbit": 0.01}}, {"dissociative ionisation": "e⁻ + MoCl(OEt) → MoCl⁺ + OEt + 2 e⁻", "eV": {"ωB97M-V": 11.5, "PBE0-D3(BJ)": 11.55, "r²SCAN-D4": 11.77, "B2GP-PLYP-D3(BJ)": 11.73, "CCSD(T)": 11.83}, "agreement": "They agree on its sign, and span 0.33 eV (3% of ωB97M-V's).", "of_which_eV": {"zero-point": -0.15, "spin–orbit": -0.05}, "dissociation_energy_of_MoCl(OEt)⁺_into_these_in_ωB97M-V_eV": 4.16}, {"dissociative ionisation": "e⁻ + MoCl(OEt) → MoCl + OEt⁺ (rearranged) + 2 e⁻", "eV": {"ωB97M-V": 9.78, "PBE0-D3(BJ)": 9.82, "r²SCAN-D4": 9.9, "B2GP-PLYP-D3(BJ)": 9.98, "CCSD(T)": 10.0}, "agreement": "They agree on its sign, and span 0.22 eV (2% of ωB97M-V's).", "of_which_eV": {"zero-point": -0.04, "spin–orbit": 0.01}, "dissociation_energy_of_MoCl(OEt)⁺_into_these_in_ωB97M-V_eV": 2.45}, {"dissociative attachment": "e⁻ + MoCl(OEt) → MoCl⁻ + OEt", "eV": {"ωB97M-V": 2.38, "PBE0-D3(BJ)": 2.27, "r²SCAN-D4": 2.28, "B2GP-PLYP-D3(BJ)": 2.62, "CCSD(T)": 2.46}, "agreement": "They agree on its sign, and span 0.35 eV (15% of ωB97M-V's).", "of_which_eV": {"zero-point": -0.17, "spin–orbit": 0.01}, "dissociation_energy_of_MoCl(OEt)⁻_into_these_in_ωB97M-V_eV": 3.79}, {"dissociative attachment": "e⁻ + MoCl(OEt) → MoCl + OEt⁻", "eV": {"ωB97M-V": 1.96, "PBE0-D3(BJ)": 1.95, "r²SCAN-D4": 1.96, "B2GP-PLYP-D3(BJ)": 2.09, "CCSD(T)": 2.03}, "agreement": "They agree on its sign, and span 0.14 eV (7% of ωB97M-V's).", "of_which_eV": {"zero-point": -0.15, "spin–orbit": 0.01}, "dissociation_energy_of_MoCl(OEt)⁻_into_these_in_ωB97M-V_eV": 3.37}, {"ion pair": "e⁻ + MoCl(OEt) → MoCl⁻ + OEt⁺ (rearranged) + e⁻", "eV": {"ωB97M-V": 8.66, "PBE0-D3(BJ)": 8.68, "r²SCAN-D4": 8.72, "B2GP-PLYP-D3(BJ)": 8.9, "CCSD(T)": 8.77}, "agreement": "They agree on its sign, and span 0.24 eV (3% of ωB97M-V's).", "of_which_eV": {"zero-point": -0.05, "spin–orbit": 0.01}}]}], "notes": ["In ωB97M-V the lowest dissociative ionisation here is e⁻ + MoCl(OEt) → MoCl + OEt⁺ (rearranged) + 2 e⁻, at 9.78 eV. It's the lowest in the other methods too.", "Of the thresholds given, the lowest whose ion keeps its own bonds is e⁻ + MoCl(OEt) → Mo(OEt)⁺ + Cl + 2 e⁻, at 11.37 eV.", "In ωB97M-V the lowest dissociative attachment here is e⁻ + MoCl(OEt) → Mo(OEt) + Cl⁻, at 0.78 eV. It's the lowest in the other methods too."]}, "structures": [{"species": "MoCl(OEt)", "spin": "quintet", "⟨S²⟩_in_ωB97M-V": 6.01, "spins_relaxed": ["singlet", "triplet", "quintet"], "electronic_energies_of_other_low_spins_over_this_one_eV": {"triplet": {"ωB97M-V": 0.42, "PBE0-D3(BJ)": 0.79, "r²SCAN-D4": 0.72, "B2GP-PLYP-D3(BJ)": 0.51}}, "starts_relaxed": {"by the learned potential": 74, "by DFT": 5}, "in_ωB97X-D3(BJ)": {"parts": [{"part": "Mo", "count": 1, "Hirshfeld_charge_e": 0.49, "Hirshfeld_spin": 3.72}, {"part": "Cl", "count": 1, "distances_Å": {"Mo–Cl": 2.293}, "Hirshfeld_charge_e": -0.3, "Hirshfeld_spin": 0.13}, {"part": "OEt", "count": 1, "distances_Å": {"Mo–O": 1.879}, "Hirshfeld_charge_e": -0.19, "Hirshfeld_spin": 0.15}], "angles_degrees": {"Cl–Mo–O": [135]}, "zero_point_energy_eV": 1.941, "atoms_Å": "Mo 0.000 0.000 0.000; Cl 0.664 2.033 -0.827; C 2.452 -2.147 -0.157; C 1.184 -2.633 -0.842; O 0.083 -1.769 -0.626; H 3.274 -2.845 -0.335; H 2.302 -2.067 0.924; H 2.753 -1.168 -0.542; H 0.902 -3.623 -0.468; H 1.347 -2.720 -1.922"}}, {"species": "MoCl(OEt)⁺", "spin": "quartet", "⟨S²⟩_in_ωB97M-V": 3.77, "spins_relaxed": ["doublet", "quartet", "sextet"], "starts_relaxed": {"by the learned potential": 52, "by DFT": 7}, "in_ωB97X-D3(BJ)": {"parts": [{"part": "Mo", "count": 1, "Hirshfeld_charge_e": 0.92, "Hirshfeld_spin": 2.9}, {"part": "Cl", "count": 1, "distances_Å": {"Mo–Cl": 2.192}, "Hirshfeld_charge_e": -0.06, "Hirshfeld_spin": 0.08}, {"part": "OEt", "count": 1, "distances_Å": {"Mo–O": 1.761}, "Hirshfeld_charge_e": 0.14, "Hirshfeld_spin": 0.02}], "angles_degrees": {"Cl–Mo–O": [138]}, "zero_point_energy_eV": 1.961, "atoms_Å": "Mo 0.000 0.000 0.000; Cl 0.482 2.082 0.488; C -2.817 0.662 -1.900; C -2.429 -0.786 -1.721; O -1.223 -0.888 -0.905; H -3.721 0.714 -2.510; H -2.033 1.221 -2.417; H -3.035 1.136 -0.940; H -2.178 -1.285 -2.659; H -3.181 -1.371 -1.189"}}, {"species": "MoCl(OEt)⁻", "spin": "sextet", "⟨S²⟩_in_ωB97M-V": 8.76, "spins_relaxed": ["doublet", "quartet", "sextet"], "electronic_energies_of_other_low_spins_over_this_one_eV": {"quartet": {"ωB97M-V": 0.24, "PBE0-D3(BJ)": 0.63, "r²SCAN-D4": 0.69, "B2GP-PLYP-D3(BJ)": 0.38}}, "starts_relaxed": {"by the learned potential": 72, "by DFT": 7}, "in_ωB97X-D3(BJ)": {"parts": [{"part": "Mo", "count": 1, "Hirshfeld_charge_e": 0.07, "Hirshfeld_spin": 4.64}, {"part": "Cl", "count": 1, "distances_Å": {"Mo–Cl": 2.463}, "Hirshfeld_charge_e": -0.53, "Hirshfeld_spin": 0.15}, {"part": "OEt", "count": 1, "distances_Å": {"Mo–O": 2.059}, "Hirshfeld_charge_e": -0.54, "Hirshfeld_spin": 0.21}], "angles_degrees": {"Cl–Mo–O": [173]}, "zero_point_energy_eV": 1.89, "atoms_Å": "Mo 0.000 0.000 0.000; Cl -0.251 2.433 -0.283; C 2.317 -2.793 0.475; C 0.895 -2.977 -0.067; O 0.016 -2.021 0.394; H 2.991 -3.584 0.118; H 2.304 -2.808 1.569; H 2.714 -1.824 0.157; H 0.547 -3.987 0.228; H 0.954 -2.992 -1.174"}}], "notes_on_the_results": {"doubts": ["The quintet of MoCl⁻ lies too close to its septet to be sure of its spin.", "OEt keeps 1 imaginary mode, of up to 64i cm⁻¹, which pushing the atoms that way didn't remove.", "In the reference determinant of B2GP-PLYP-D3(BJ), MoCl(OEt)⁻ at the neutral's structure is a mixture of spins (⟨S²⟩ is 4.17, against 3.75 for a pure quartet), which makes B2GP-PLYP-D3(BJ) less sure."]}, "run_times": ["search over shapes, conformers and spins, with the learned potential OrbMol-v2, 2 runs (9 to 10 atoms): 37 to 40 s each on 4 vCPUs (AMD EPYC, Intel Xeon).", "ωB97X-D3(BJ) relaxations of a neutral species, with its vibrations, and its single points in four functionals and with spin–orbit coupling, and its ions at that structure, its Hartree–Fock orbitals and its dipole in small fields, in PySCF (10 atoms): 1,209 s on 8 vCPUs (AMD EPYC).", "CCSD(T) in a quadruple-zeta basis, in PySCF, 12 runs (9 to 10 atoms): 435 to 2,507 s each on 16 vCPUs (AMD EPYC, Intel Xeon).", "search over the ions' shapes, conformers and spins, with the learned potential OrbMol-v2, 3 runs (8 to 10 atoms): 47 to 68 s each on 4 vCPUs (AMD EPYC, Intel Xeon).", "ωB97X-D3(BJ) relaxations of a cation, with its vibrations, and its single points in four functionals and with spin–orbit coupling, in PySCF (10 atoms): 1,151 s on 8 vCPUs (AMD EPYC).", "ωB97X-D3(BJ) relaxations of an anion, with its vibrations, and its single points in four functionals and with spin–orbit coupling, in PySCF (10 atoms): 1,146 s on 8 vCPUs (AMD EPYC).", "ωB97X-D3(BJ) relaxations of a neutral species, with its vibrations, and its single points in four functionals and with spin–orbit coupling, and its ions at that structure, its Hartree–Fock orbitals and its dipole in small fields, in PySCF, 4 runs (1 to 9 atoms): 20 to 972 s each on 4 vCPUs (AMD EPYC).", "ωB97X-D3(BJ) relaxations of a cation, with its vibrations, and its single points in four functionals and with spin–orbit coupling, in PySCF, 4 runs (1 to 9 atoms): 14 to 1,104 s each on 4 vCPUs (AMD EPYC).", "ωB97X-D3(BJ) relaxations of an anion, with its vibrations, and its single points in four functionals and with spin–orbit coupling, in PySCF, 4 runs (1 to 9 atoms): 13 to 969 s each on 4 vCPUs (AMD EPYC).", "CCSD(T) in a quadruple-zeta basis, in PySCF, 6 runs (1 to 8 atoms): 6 to 244 s each on 4 vCPUs (AMD EPYC).", "CCSD(T) in a quadruple-zeta basis, in PySCF, 3 runs (2 atoms): 37 to 220 s each on 8 vCPUs (AMD EPYC, Intel Xeon)."]}